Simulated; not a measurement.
{"formula": "C4H10CdCl4F6N2", "space_group": "C2/c", "property": "refractive index and optical absorption", "method": {"name": "r²SCAN+rVV10 by independent particles, moved to HSE06's gap, without excitons, local fields, phonons or spin–orbit coupling", "program": "dft", "known_error": "In our tests on 54 crystals with direct gaps over 1.2 eV, it missed the refractive index measured below the gap by 3% on average, while Abbe numbers were about a quarter too high, and absorption near the edge was often only half the measured."}, "notes": ["Local fields would lower the index and the absorption most for light polarised perpendicular to its layers. In our tests on four layered semiconductors, that index less the one within the layers was 0.2 to 0.6 too high, so a large birefringence may be half the real one, and a small one many times too small or of the wrong sign.", "The onsets rest on HSE06's gap, which is too narrow in such halides, and leave out excitons, which lower a real edge and so take back part of that error. In our tests on five, that gap lay from 1.5 eV under the measured edge of absorption to 0.3 above it.", "The remaining notes are on the crystal's structure and ground state.", "The gap in r²SCAN+rVV10 is typically 20 to 30% too narrow, by our tests."], "structure": {"cell": {"a": 24.535, "b": 7.187, "c": 7.309, "beta": 87.7}, "sites": [["N", "8f", 0.1491, 0.2249, 0.4721], ["H", "8f", 0.094, 0.2208, 0.7002], ["H", "8f", 0.103, 0.4422, 0.5934], ["H", "8f", 0.1506, 0.2569, 0.3338], ["H", "8f", 0.1519, 0.0807, 0.482], ["H", "8f", 0.1831, 0.2826, 0.5305], ["Cd", "4c", 0.25, 0.25, 0], ["C", "8f", 0.05, 0.2609, 0.4556], ["C", "8f", 0.0991, 0.2933, 0.5697], ["Cl", "8f", 0.1459, 0.2088, 0.0286], ["Cl", "8f", 0.2374, 0.442, 0.6951], ["F", "8f", 0.004, 0.2997, 0.5518], ["F", "8f", 0.0471, 0.0843, 0.3962], ["F", "8f", 0.0521, 0.3708, 0.3061]], "relaxed_in": "r²SCAN+rVV10", "starting_structure": "a measured one from the Crystallography Open Database"}, "values": {"refractive_index_at_long_wavelengths": 1.61, "electronic_permittivity": 2.59, "refractive_index_at_589_nm": 1.63, "refractive_index_at_589_nm_by_polarisation": {"perpendicular to the bc plane": 1.61, "along c": 1.63, "along b": 1.64}, "birefringence_at_long_wavelengths": 0.023, "birefringence_at_589_nm": 0.024, "abbe_number": 48, "onset_of_direct_absorption_at_1_per_μm_eV": 5.6, "onset_above_band_gap_eV": 0.43, "onset_of_direct_absorption_at_10_per_μm_eV": 5.87, "direct_absorption_at_589_nm_per_μm": 0, "efficiency_of_an_ideal_solar_cell_0.5_μm_thick_by_direct_absorption_percent": 0.0}, "ground_state": {"method": "r²SCAN+rVV10", "program": "dft", "energy_above_hull_meV_per_atom": 91, "magnetic_order": "none"}, "notes_on_the_results": {"notes": ["Every transition is moved up by 0.79 eV, which makes the least direct gap 5.17 eV, as in HSE06. That is also its band gap.", "The transition across r²SCAN+rVV10's least direct gap, at Γ, is forbidden or nearly so: its Kane energy 2|p|²/m is under 0.01 eV. The first transition at that point whose mean Kane energy is 1 eV or more lies 0.48 eV higher.", "Direct absorption that is under 1 per μm, but can still matter in a thick piece, begins at the least direct gap of 5.17 eV.", "Some polarisation reaches 1 per μm at 5.55 eV, and at 5.78 eV all of them do, a spread of 0.24 eV. The first polarisation lies at 21° from c and the last at 31° from a, 78° apart.", "Up to 12 eV, the mean ε₂, smoothed by 0.1 eV, has peaks of 0.79 at 6.4 eV and 2.5 at 9.3 eV.", "The remaining notes are on the crystal's structure and ground state.", "Its volume ends 7% smaller than in the measured structure from which it began. The calculation leaves out thermal and zero-point expansion."]}, "run_times": {"this_property": ["HSE06 single point with band energies (54 atoms, 9 k-points, bands at 5 k-points): 35 s on 16 vCPUs (AMD EPYC).", "r²SCAN+rVV10 single point with independent-particle optics (54 atoms, 32 k-points, 16-point k-mesh for the optics, 271 bands, k·p interpolation between the k-points): 43 s on 16 vCPUs (AMD EPYC).", "r²SCAN+rVV10 single point with independent-particle optics (54 atoms, 32 k-points, 1 k-point for the optics, 87 empty bands): 42 s on 16 vCPUs (AMD EPYC).", "Together these used 32 vCPU-minutes."]}}